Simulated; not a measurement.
{"material": "amorphous SiO₂/largely crystalline HfO₂ with an oxide layer of 50% Ba and 50% Ca", "family": "dipole layers between amorphous silica and largely crystalline hafnia", "design": {"dopant": "Ca", "codopant": "Ba", "share": 50}, "added_cations_1e14_per_cm2": {"Ba": 3.63, "Ca": 3.63}, "method": "Learned potentials made this structure. NEP89 quenched the two films, and PET-MAD relaxed them, and then, with every mass set to 25 u, melted the middle of the stack at 5000 K, held it at 3200 K for 4.5 ps, cooled it to 1400 K in 9 ps and then to 100 K, and relaxed it. r²SCAN at 500 eV (PAW, Γ point, dipole correction) then relaxed it for up to 12 steps, towards 0.12 eV/Å. Atoms tagged 0 stayed where the potentials put them, and those tagged 2 moved as one body. The undoped stacks' and crystalline oxides' values were calculated beforehand in the DFT code, with the same PAW files. A threshold shift is the vacuum step of a blank, which is the same stack with a layer of HfO₂, less this stack's.", "check_against_measurements": "This method missed its check: for six elements, differences between mean shifts were 0.32 V off, where 0.25 was allowed and predicting no change gives 0.44. That supports a large change's direction, and not its size. The other quantities are unchecked. No measured shift was compared for Ba. No measured shift was compared for Ca.", "limits": "There is no silicon channel, gate metal or fixed charge, and the layer was put at the interface by hand. The potentials have no explicit long-range electrostatics. PET-MAD's energies favour large dipoles more than r²SCAN's do, so it probably exaggerates differences between layers. The slab's free faces can set its gap. The melt's height is fixed by an assumed volume for each oxide, which the added thickness mostly repeats.", "note": "This is one small glass. Its step scatters from glass to glass by 0.6 to 1.2 V, depending on the layer, so only the mean of many is a prediction. A state's shares are as the DFT code divides it among the atoms, and another division would give other shares.", "zero_of_the_shifts": "The blank only adds HfO₂ to HfO₂, which should shift nothing, yet its vacuum step lies 0.26 ± 0.05 V from that of the stack with no layer, for an unknown cause. So the zero of these shifts is unsure by about that much, and those from the blank were mostly more negative than the measured ones.", "threshold_shift_of_all_cells_V": {"mean": -1.093, "standard_error": 0.077, "cells": 128, "mean_from_the_stack_with_no_layer": -0.828}, "r2SCAN": {"vacuum_step_hafnia_less_silica_eV": -0.603, "slab_gap_eV": 4.186, "highest_filled_state_shares": {"Si": 0.0, "O": 0.94, "Hf": 0.04, "Ca": 0.01, "Ba": 0.01}, "lowest_empty_state_shares": {"Si": 0.0, "O": 0.42, "Hf": 0.57, "Ca": 0.0, "Ba": 0.01}, "threshold_shift_V": -1.229, "largest_force_left_eV_per_angstrom": 0.161, "dopants": {"Ba": {"effective_coordination_number": 6.55, "oxygen_bond_angstrom": 2.774, "share_of_its_oxygens_on_Si": 0.48, "share_of_its_oxygens_on_Hf": 0.57}, "Ca": {"effective_coordination_number": 4.77, "oxygen_bond_angstrom": 2.335, "share_of_its_oxygens_on_Si": 0.38, "share_of_its_oxygens_on_Hf": 0.62}}, "Si_O_Si_bridges": 44, "oxygens_on_one_Si": 8, "O_O_bonds": 0}, "structure_from_the_learned_potentials": {"cell_angstrom": [10.5, 10.5, 29.0], "elements": "Si O O O O Si O Si O O O O O O O O Si O O O O Si Si O Si Si Si Si O O O O O O O O O Si O O O Si Si O O O Si O Si Si Si Si O O Si O O O O O O O Si Si O O Si Si O Si O O Hf O O O Hf O O Hf O Hf Hf Hf O O O Hf Hf Hf O O O O O O O O O O O Hf O Hf Hf O O O Hf Hf O Hf O Hf O O O O O Hf Hf O O O O O Hf O O O O Hf Hf O Hf O O O O O O O Hf Hf Ca Ca O Ca Ba O Ba O O O Ca O O Ba Ba O", "tags": "1111100110011010000000000111011101111111110010011001101101101011000000012121111111212112121212121221222211211111112122222122211122122111222212221111111111111111", "positions_angstrom": [[2.746, 8.201, 12.751], [6.392, 4.268, 11.72], [10.141, 9.515, 12.517], [2.883, 7.169, 11.474], [4.094, 0.05, 10.276], [8.188, 0.898, 6.696], [1.486, 5.811, 5.047], [2.714, 0.319, 11.096], [9.19, 7.178, 13.212], [5.612, 6.841, 7.044], [10.018, 4.666, 8.306], [8.384, 3.414, 10.146], [0.255, 6.726, 11.151], [2.063, 1.444, 7.667], [8.617, 9.116, 10.396], [3.98, 1.221, 5.718], [5.26, 0.381, 6.289], [0.76, 6.857, 7.362], [5.217, 0.581, 7.89], [10.128, 4.132, 5.8], [8.543, 2.496, 7.023], [6.962, 6.324, 7.842], [1.515, 7.2, 5.956], [6.756, 0.891, 5.884], [4.861, 9.972, 8.998], [1.772, 6.126, 11.002], [9.588, 2.306, 10.369], [8.819, 10.052, 11.71], [9.312, 0.175, 5.722], [2.887, 1.551, 12.068], [8.221, 5.951, 11.09], [1.956, 4.81, 11.907], [3.102, 7.544, 6.17], [1.341, 7.766, 13.56], [9.018, 1.336, 14.745], [2.324, 9.627, 12.128], [6.244, 9.404, 9.609], [0.79, 3.855, 12.489], [1.544, 0.145, 9.974], [10.272, 1.719, 9.013], [6.646, 5.378, 9.195], [7.652, 0.892, 14.032], [1.259, 4.335, 5.761], [4.125, 8.691, 8.305], [1.855, 5.718, 9.467], [7.865, 5.227, 6.977], [2.407, 1.551, 6.037], [9.958, 4.802, 12.759], [9.515, 6.148, 11.992], [0.943, 5.465, 8.184], [9.067, 4.085, 7.055], [7.721, 9.162, 9.024], [7.713, 10.114, 12.91], [0.387, 9.993, 7.586], [10.309, 8.323, 13.631], [1.202, 3.346, 13.922], [1.448, 0.438, 5.341], [8.99, 1.054, 11.186], [6.475, 0.521, 15.059], [7.754, 7.709, 8.275], [0.276, 2.853, 11.324], [8.077, 10.421, 8.041], [7.38, 4.682, 10.489], [6.482, 3.6, 13.269], [0.643, 8.482, 5.404], [5.111, 9.277, 5.965], [0.287, 9.986, 5.963], [4.492, 8.036, 6.848], [2.027, 2.975, 5.303], [0.948, 0.635, 8.587], [1.867, 4.512, 7.264], [0.942, 4.923, 19.274], [8.402, 9.728, 22.414], [3.587, 3.924, 17.984], [4.522, 9.722, 23.901], [5.625, 2.556, 19.691], [10.496, 0.131, 19.681], [7.609, 1.33, 17.843], [4.971, 0.619, 17.874], [4.871, 6.918, 16.998], [1.147, 6.877, 17.239], [4.856, 8.413, 19.935], [0.568, 0.967, 23.511], [3.523, 10.398, 16.645], [7.287, 0.98, 22.131], [8.512, 5.99, 20.163], [6.777, 6.569, 16.394], [5.819, 0.974, 23.525], [7.675, 6.466, 18.287], [3.159, 6.213, 22.42], [1.757, 9.656, 16.216], [1.713, 9.715, 23.939], [4.819, 8.818, 16.282], [4.522, 6.216, 23.902], [8.681, 4.561, 17.897], [1.714, 6.212, 23.939], [8.939, 7.749, 17.534], [6.967, 6.228, 23.953], [1.717, 2.713, 23.938], [5.743, 5.425, 18.596], [4.572, 4.472, 21.937], [0.57, 7.965, 23.516], [4.568, 0.97, 21.939], [0.569, 4.465, 23.515], [1.803, 3.032, 18.424], [2.485, 1.051, 18.333], [4.525, 2.724, 23.894], [7.389, 4.469, 14.263], [7.211, 1.184, 19.724], [1.775, 6.914, 19.078], [0.97, 3.233, 16.676], [4.108, 1.019, 19.666], [3.36, 6.085, 20.301], [9.55, 4.292, 19.736], [9.815, 0.979, 21.927], [3.11, 2.775, 20.297], [9.819, 7.973, 21.932], [4.572, 7.964, 21.942], [9.772, 9.728, 23.885], [5.818, 4.475, 23.527], [8.405, 6.228, 22.42], [6.303, 7.969, 18.649], [7.29, 7.976, 22.134], [6.968, 2.726, 23.947], [6.964, 9.726, 23.944], [0.81, 8.701, 19.229], [4.519, 4.359, 19.742], [8.642, 10.176, 20.17], [2.041, 0.965, 22.123], [9.773, 6.223, 23.893], [8.31, 2.775, 20.355], [8.403, 2.729, 22.416], [3.158, 9.716, 22.422], [3.317, 9.721, 20.321], [0.192, 8.682, 17.054], [3.47, 1.329, 15.32], [9.816, 4.476, 21.931], [2.045, 7.963, 22.13], [7.289, 4.482, 22.136], [2.041, 4.464, 22.125], [0.098, 2.221, 19.291], [9.775, 2.724, 23.887], [5.82, 7.972, 23.529], [3.157, 2.716, 22.417], [6.835, 9.739, 17.003], [3.053, 3.815, 15.188], [3.558, 7.752, 18.452], [4.71, 1.133, 13.459], [9.782, 5.24, 15.56], [10.056, 10.488, 17.793], [6.025, 3.149, 16.7], [5.83, 10.179, 20.069], [5.003, 3.39, 13.904], [4.081, 8.34, 13.544], [9.549, 1.947, 16.94], [9.928, 8.731, 15.113], [7.022, 2.06, 13.026], [1.083, 0.806, 14.128], [6.047, 6.878, 13.852], [4.139, 5.762, 15.663]]}, "structure_after_r2SCAN": {"cell_angstrom": [10.5, 10.5, 29.0], "elements": "Si O O O O Si O Si O O O O O O O O Si O O O O Si Si O Si Si Si Si O O O O O O O O O Si O O O Si Si O O O Si O Si Si Si Si O O Si O O O O O O O Si Si O O Si Si O Si O O Hf O O O Hf O O Hf O Hf Hf Hf O O O Hf Hf Hf O O O O O O O O O O O Hf O Hf Hf O O O Hf Hf O Hf O Hf O O O O O Hf Hf O O O O O Hf O O O O Hf Hf O Hf O O O O O O O Hf Hf Ca Ca O Ca Ba O Ba O O O Ca O O Ba Ba O", "tags": "1111100110011010000000000111011101111111110010011001101101101011000000012121111111212112121212121221222211211111112122222122211122122111222212221111111111111111", "positions_angstrom": [[2.725, 8.246, 12.634], [6.279, 4.248, 11.623], [10.205, 9.64, 12.418], [2.616, 7.566, 11.137], [4.087, 0.075, 10.256], [8.188, 0.898, 6.696], [1.486, 5.811, 5.047], [2.715, 0.407, 11.071], [9.13, 7.345, 13.018], [5.612, 6.841, 7.044], [10.018, 4.666, 8.306], [8.351, 3.456, 10.08], [0.1, 6.749, 10.904], [2.063, 1.444, 7.667], [8.677, 9.226, 10.33], [3.98, 1.221, 5.718], [5.26, 0.381, 6.289], [0.76, 6.857, 7.362], [5.217, 0.581, 7.89], [10.128, 4.132, 5.8], [8.543, 2.496, 7.023], [6.962, 6.324, 7.842], [1.515, 7.2, 5.956], [6.756, 0.891, 5.884], [4.861, 9.972, 8.998], [1.678, 6.307, 10.884], [9.632, 2.441, 10.318], [8.879, 10.178, 11.626], [9.312, 0.175, 5.722], [2.794, 1.76, 11.869], [8.088, 5.97, 11.084], [1.936, 5.141, 11.972], [3.102, 7.544, 6.17], [1.295, 7.836, 13.412], [8.835, 1.336, 14.683], [2.582, 9.85, 12.336], [6.245, 9.397, 9.611], [0.797, 4.071, 12.413], [1.534, 0.088, 9.976], [10.291, 1.742, 8.995], [6.593, 5.381, 9.154], [7.51, 0.899, 13.898], [1.259, 4.335, 5.761], [4.125, 8.691, 8.305], [1.88, 5.665, 9.444], [7.865, 5.227, 6.977], [2.407, 1.551, 6.037], [9.933, 4.957, 12.729], [9.437, 6.229, 11.879], [0.943, 5.465, 8.184], [9.067, 4.085, 7.055], [7.72, 9.169, 9.012], [7.71, 10.174, 12.747], [0.387, 9.993, 7.586], [10.283, 8.418, 13.505], [1.179, 3.462, 13.808], [1.448, 0.438, 5.341], [9.123, 1.211, 11.231], [6.287, 0.401, 14.806], [7.754, 7.709, 8.275], [0.317, 3.165, 11.147], [8.077, 10.421, 8.041], [7.305, 4.683, 10.45], [6.375, 3.673, 13.197], [0.643, 8.482, 5.404], [5.111, 9.277, 5.965], [0.287, 9.986, 5.963], [4.492, 8.036, 6.848], [2.027, 2.975, 5.303], [0.948, 0.635, 8.587], [1.867, 4.512, 7.264], [0.628, 5.072, 19.123], [8.082, 9.874, 22.302], [3.319, 4.045, 17.895], [4.201, 9.868, 23.788], [5.319, 2.707, 19.628], [10.178, 0.267, 19.579], [7.311, 1.551, 17.708], [4.731, 0.672, 17.849], [4.593, 7.126, 16.873], [0.982, 7.052, 17.114], [4.617, 8.595, 19.841], [0.247, 1.113, 23.399], [3.264, 10.58, 16.578], [6.967, 1.126, 22.019], [8.226, 6.145, 20.059], [6.506, 6.618, 16.327], [5.499, 1.12, 23.413], [7.423, 6.665, 18.199], [2.839, 6.359, 22.308], [1.501, 9.855, 16.113], [1.392, 9.861, 23.826], [4.51, 8.995, 16.121], [4.202, 6.362, 23.79], [8.385, 4.718, 17.787], [1.394, 6.358, 23.827], [8.773, 7.775, 17.342], [6.647, 6.374, 23.84], [1.397, 2.859, 23.826], [5.479, 5.621, 18.578], [4.252, 4.618, 21.825], [0.25, 8.111, 23.404], [4.248, 1.116, 21.827], [0.249, 4.611, 23.402], [1.523, 3.186, 18.341], [2.236, 1.217, 18.209], [4.204, 2.87, 23.782], [7.298, 4.581, 14.145], [6.899, 1.363, 19.58], [1.526, 7.071, 18.976], [0.716, 3.363, 16.569], [3.818, 1.169, 19.589], [3.027, 6.199, 20.188], [9.247, 4.442, 19.632], [9.494, 1.125, 21.815], [2.786, 2.923, 20.194], [9.499, 8.119, 21.82], [4.252, 8.11, 21.83], [9.452, 9.874, 23.773], [5.498, 4.621, 23.415], [8.085, 6.374, 22.308], [6.061, 8.178, 18.494], [6.97, 8.122, 22.022], [6.647, 2.872, 23.835], [6.644, 9.872, 23.832], [0.541, 8.848, 19.119], [4.227, 4.509, 19.64], [8.328, 10.338, 20.038], [1.721, 1.111, 22.011], [9.453, 6.369, 23.781], [8.019, 2.924, 20.235], [8.083, 2.875, 22.304], [2.838, 9.862, 22.309], [3.039, 9.857, 20.207], [-0.029, 8.846, 16.953], [3.276, 1.463, 15.221], [9.496, 4.622, 21.819], [1.725, 8.109, 22.018], [6.969, 4.628, 22.024], [1.721, 4.61, 22.013], [-0.191, 2.335, 19.164], [9.455, 2.87, 23.775], [5.5, 8.118, 23.417], [2.837, 2.862, 22.304], [6.519, 9.992, 16.877], [2.914, 3.888, 15.18], [3.323, 7.908, 18.371], [4.537, 1.298, 13.385], [9.834, 5.461, 15.623], [9.731, 10.595, 17.688], [5.959, 3.758, 16.58], [5.563, 10.334, 20.038], [4.916, 3.486, 13.877], [4.056, 7.91, 13.346], [9.28, 2.07, 16.83], [9.834, 8.767, 14.978], [6.9, 2.122, 12.958], [0.913, 0.984, 14.047], [6.273, 7.089, 13.766], [3.923, 5.789, 15.717]]}, "run_times": ["melt and quench of 2 cells with the learned potential PET-MAD, 64 runs (160 atoms): 1,966 to 6,242 s each on 4 vCPUs (AMD EPYC, Intel Xeon).", "r²SCAN relaxation, 128 runs (160 atoms): 118 to 1,112 s each on 16 vCPUs (AMD EPYC, Intel Xeon).", "HSE06 single point, 4 runs (160 atoms): 519 to 1,405 s each on 16 vCPUs (AMD EPYC, Intel Xeon)."]}